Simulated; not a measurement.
{"formula": "CsFeS2", "space_group": "Immm", "property": "dielectric response", "method": {"name": "r²SCAN+rVV10 finite displacements for the vibrations and the Born charges, by forces and Berry phases, and HSE06 perturbation theory for the electronic permittivity, at 0 K, in its magnetic order", "program": "dft", "known_error": "In our tests of this method on magnetic insulators in which HSE06 gave a value, most of them with a U, the electronic permittivity was typically 5% from the measured one (12 crystals, whose mean errors reached 10%), and the static one typically 7% (15, many measured at room temperature, whose mean errors reached 21%)."}, "notes": ["Perturbation theory here doesn't take r²SCAN with spin, so the electronic permittivity is HSE06's, on the same structure.", "The indices and the reflectance, at normal incidence, hold well below the gap and above the vibrations, and the polarisability is by Clausius and Mossotti's relation. A single permittivity is a mean over directions, and the single index and the reflectance follow from the mean electronic permittivity. The principal indices are listed lowest first, and the birefringence is their spread.", "Tensors have x along a and y in the plane of a and b, and a Born tensor is that of the atom at its site's listed position, with a row for each direction of the field. An element's sites are numbered in the structure's order.", "The listed frequencies are harmonic, at Γ and transverse, with each degenerate set given once. Stability away from Γ wasn't calculated.", "The remaining notes are on the crystal's structure and ground state.", "Without a U, the gap in r²SCAN+rVV10 of a compound with moments on an open d shell can be several times too narrow.", "r²SCAN+rVV10 can choose the wrong magnetic order, or give one to a crystal that really has none."], "caution": "Some of these results are doubtful; see the notes after them.", "structure": {"cell": {"a": 5.436, "b": 7.103, "c": 11.737}, "sites": [["Cs", "4i", 0, 0, 0.3305], ["Fe", "4e", 0.2486, 0, 0], ["S", "4g", 0, 0.2485, 0], ["S", "4j", 0.5, 0, 0.1504]], "relaxed_in": "r²SCAN+rVV10", "starting_structure": "a measured one from the Crystallography Open Database"}, "values": {"static_permittivity": 7.59, "electronic_permittivity": 4.43, "ionic_permittivity": 3.16, "refractive_index": 2.1, "principal_refractive_indices": [1.907, 1.967, 2.404], "birefringence": 0.497, "reflectance_below_the_gap": 0.127, "electronic_polarisability_Å3_per_formula_unit": 14.4, "static_permittivity_tensor": [[9.02, 0, 0], [0, 6.84, 0], [0, 0, 6.92]], "electronic_permittivity_tensor": [[5.78, 0, 0], [0, 3.87, 0], [0, 0, 3.64]], "born_charges_e": [{"site": "Cs", "mean": 1.41, "tensor": [[1.35, 0, 0], [0, 1.48, 0], [0, 0, 1.4]]}, {"site": "Fe", "mean": 1.51, "tensor": [[2.65, 0, 0], [0, 0.97, 0], [0, 0, 0.91]]}, {"site": "S1", "mean": -1.44, "tensor": [[-1.96, 0, 0], [0, -1.89, 0], [0, 0, -0.47]]}, {"site": "S2", "mean": -1.48, "tensor": [[-2.04, 0, 0], [0, -0.56, 0], [0, 0, -1.84]]}], "infrared_active_frequencies_cm-1": [67, 76, 76, 149, 166, 288, 314, 383, 384], "permittivity_that_each_adds": [0.98, 0.54, 0.87, 0.01, 0.01, 0.0, 0.54, 0.11, 0.12], "other_optical_frequencies_cm-1": [23, 52, 66, 82, 125, 138, 168, 239, 299, 303, 364, 392], "highest_polar_longitudinal_frequency_cm-1": 401}, "ground_state": {"method": "r²SCAN+rVV10", "program": "dft", "energy_above_hull_meV_per_atom": 0, "magnetic_order": "antiferromagnetic"}, "notes_on_the_results": {"notes": ["Of the 3.16 that the ions add to the mean permittivity, 0.98 comes from the vibration at 67 cm⁻¹ (kinetic energy 47% Cs, 33% S and 20% Fe), 0.87 from that at 76 cm⁻¹ (45% Cs, 30% Fe and 24% S) and 0.54 from that at 76 cm⁻¹ (47% Cs, 27% Fe and 25% S). The polar vibrations' mean frequency, weighted by what each adds and taken over inverse squares, is 82 cm⁻¹.", "The lowest optical vibration's kinetic energy is 54% Cs and 46% S, and the highest one's 56% S and 44% Fe.", "Where the gap without exact exchange is narrow or closed, as it is here, HSE06's electronic permittivity can be far off.", "Whether it has a gap depends on its magnetic state, since it is a metal in at least one other that was tried.", "The structure's symmetry forbids piezoelectricity.", "For comparison, the crystal was relaxed again and calculated wholly in PBEsol, with a U of 3.5 eV on Fe, without dispersion forces. Its volume there is 0.5% larger. Its gap on the k-mesh is then 1.37 eV. That gives a mean electronic permittivity of 5.32 and a static one of 9.76, with the lowest vibration at 11 cm⁻¹. That relaxation, and any run in PBEsol with phonons or Berry phases, count in this record's times, but not in its values."]}, "run_times": {"this_property": ["r²SCAN+rVV10 finite-difference Γ-point phonons with their ground state (8 atoms, 72 k-points, spin-polarised): 2.3 min on 16 vCPUs (Intel Xeon).", "r²SCAN+rVV10 single point with Berry-phase polarisation, 13 runs (8 atoms, 6×6×6 k-mesh, spin-polarised): 11 to 32 s each on 16 vCPUs, summing to 5.0 min.", "HSE06 single point (8 atoms, 24 k-points, spin-polarised): 31 s on 16 vCPUs (Intel Xeon).", "HSE06 DFPT permittivity and Born charges with their ground state (8 atoms, 24 k-points, further k-points of its own for the field's response, spin-polarised): 5.0 min on 32 vCPUs (Intel Xeon).", "PBEsol+U single point, 2 runs (8 atoms, spin-polarised): 13 s (48 k-points) and 27 s (160 k-points) on 4 vCPUs (AMD EPYC).", "PBEsol+U relaxation (8 atoms, 48 k-points, spin-polarised, 5 steps): 25 s on 4 vCPUs (AMD EPYC).", "PBEsol+U single point with band energies, 2 runs (8 atoms, 160 k-points, spin-polarised): 39 s (bands at 47 k-points) and 48 s (bands at 66 k-points) on 4 vCPUs (AMD EPYC).", "PBEsol+U DFPT Γ-point phonons, permittivity and Born charges with their ground state (8 atoms, 72 k-points, further k-points of its own for the field's response, spin-polarised): 32 s on 16 vCPUs (AMD EPYC).", "Together these used 5.1 vCPU-hours."]}}